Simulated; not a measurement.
{"material": "amorphous SiO₂", "defect": "interstitial Cl", "method": "These results are calculated by density functional theory, in the hybrid HSE06 unless a key names another functional. The film is modelled by 6 periodic cells, with no surface, which were chosen from 12 for a low energy, a wide gap and few dangling bonds. First the learned potential PET-MAD-S 1.6 quenched them from the melt at about 80 K/ps, with springs to keep hot anions from pairing. r²SCAN then aged each by keeping whichever of over 100 local disturbances lowered it, and r²SCAN+rVV10 relaxed it to zero stress. Plain r²SCAN then relaxed its atoms once more. Each site is a random hollow of a cell. The film only relaxes about the defect, and isn't melted or annealed with it, so an impurity that was there during growth may be bonded otherwise. The search can move the defect by a bond or more, and to another place at each charge. Our plane-wave PAW DFT code relaxed each charge at fixed volume and spin, first in r²SCAN (500 eV) from distorted starts and from the neighbouring charges' structures, and then in HSE06 (450 eV) from the best of those, at the k-point (¼, ¼, ¼), with Γ too for the band edges. Spin–orbit coupling and zero-point motion are left out. Charged cells have Kumagai and Oba's correction, and vertical levels that of Gake et al., both in our own code, with the film's dielectric constants from perturbation theory in r²SCAN, at Γ in one to three of its cells.", "known_error": "In our tests, mostly on vacancies, H and main-group guests in oxides and nitrides, a site's thermodynamic level in HSE06 moved by 0.05 eV in VASP at the same structures (root mean square), by 0.2 in a cell four times as large, and by 0.2 with 60% more starts, which moved a mean of six sites by 0.1. Most hardly moved, and a few by 1 eV or more. Those starts moved HSE06's vertical levels by 0.4 eV, and formation energies in both HSE06 and r²SCAN by 0.2, apart from two sites in Si₃N₄. Where we compared them, HSE06's gaps of such cells lay from about 1.5 eV under measured ones (SiO₂ and AlN) to about 1 over (Nb₂O₅), so whether a level near an edge is in a real film's gap isn't settled.", "check_against_measurements": "In HSE06, eleven vertical levels in amorphous oxides were 0.9 eV from measured absorption, photoemission and detrapping energies (root mean square), which misses our bar of 0.6, though an absorption also has the attraction that these leave out. The error in a change was 1.2 eV, against 2.1 for predicting none. HSE06's thermodynamic levels in two silicate glasses failed against redox potentials in melts: under 80% of pairs were in order, and changes were worse than predicting none. A melt compensates each charge and these cells don't, and the errors follow the defect's charge, by about 1 eV for each unit.", "warnings": ["Some of these results are doubtful; see the notes after them."], "definitions": "A level is the Fermi level at which two relaxed charges are equal in energy, whatever barrier lies between them. A vertical level keeps the atoms of its first charge, and has no attraction between electron and hole. Each method's edges are its own highest filled and lowest empty levels of the same cell with nothing added. They can be tail states, and they and the film's own traps can lie on the miscoordinated atoms that a fast quench leaves. U is the level at which a charge gains an electron less that at which it loses one. It is given only at sites where every carrier is on or beside the defect, so its mean needn't be the difference of the mean levels. A carrier counts as spread if under about half of it lies in a sphere of 15 atoms' volume. So small a cell can't hold a shallow, hydrogen-like state. A state with no unpaired electron is spin-restricted. Each method has its own state of each charge, which is the lowest that it found, except that one with a spread carrier has to be 0.7 eV lower to count, and one with a carrier trapped elsewhere 0.5 eV. Charges that weren't tried can be lower, as the film itself can trap further carriers. A bond is any contact within 0.45 Å of the covalent radii's sum that no third atom bridges at over 80°. Formation energies have the Fermi level at the method's own valence edge, and exchange atoms with Cl₂ molecules. They leave out what the glass itself gained, where undoing the defect shows a gain. An atom's spin or share is that in its Voronoi cell.", "charges_tried": ["+1", "0", "−1"], "site": "3 of 6", "place_angstrom": [11.55, 1.64, 3.48], "the_host_cells_atoms_by_number_of_bonds_in_r2scan": {"O": {"2": 72}, "Si": {"4": 36}}, "structure_before_relaxing_made_from_the_r2scan_host": {"lattice_angstrom": [[11.573, 0.278, -0.173], [0.278, 11.647, -0.398], [-0.173, -0.398, 12.012]], "positions_angstrom": {"O1": [11.55, 1.8, 0.83], "O2": [6.22, 11.76, 7.34], "O3": [9.06, 4.94, 7.55], "O4": [9.46, 1.67, 4.5], "O5": [2.82, 9.29, 10.07], "O6": [7.83, 0.16, 9.58], "O7": [5.97, 9.45, 3.18], "O8": [5.04, 8.09, 9.3], "O9": [9.36, 8.62, 0.98], "O10": [10.92, 0.62, 6.37], "O11": [7.13, 5.08, 9.16], "O12": [0.29, 8.32, 0.13], "O13": [6.18, 2.17, 6.28], "O14": [11.46, 4.52, 8.47], "O15": [6.84, 6.25, 6.73], "O16": [9.42, 6.23, 2.07], "O17": [9.95, 2.42, 8.13], "O18": [7.97, 3.73, 5.26], "O19": [4.25, 6.67, 6.3], "O20": [4.4, 7.66, 2.12], "O21": [3.64, 11.32, 11.55], "O22": [7.16, 9.54, 8.37], "O23": [1.06, 10.72, 11.32], "O24": [9.03, 8.34, 3.58], "O25": [0.81, 1.28, 8.5], "O26": [10.84, 4.31, 1.14], "O27": [2.21, 3.88, 9.85], "O28": [11.27, 8.5, 5.04], "O29": [9.69, 3.98, 3.41], "O30": [7.28, 8.12, 10.61], "O31": [9.84, 0.25, 11.17], "O32": [7.1, 7.46, 2.0], "O33": [9.38, 9.54, 9.69], "O34": [6.67, 11.41, 4.75], "O35": [1.03, 6.26, 1.43], "O36": [5.77, 2.05, 1.22], "O37": [2.91, 9.65, 0.79], "O38": [0.55, 5.64, 10.83], "O39": [10.62, 11.47, 8.32], "O40": [3.7, 2.53, 2.79], "O41": [3.81, 9.52, 7.5], "O42": [4.88, 0.26, 3.14], "O43": [10.87, 10.9, 0.81], "O44": [11.3, 9.16, 2.58], "O45": [2.97, 0.24, 9.46], "O46": [2.83, 4.79, 7.46], "O47": [3.2, 2.32, 7.94], "O48": [2.83, 7.27, -0.07], "O49": [8.33, 0.5, 6.56], "O50": [5.54, 6.06, 10.92], "O51": [5.14, 8.74, -0.09], "O52": [2.07, 9.24, 5.57], "O53": [10.55, 3.68, 5.95], "O54": [6.18, 2.53, 3.71], "O55": [4.28, 10.4, 4.9], "O56": [2.76, 7.27, 8.41], "O57": [4.34, 1.89, 10.96], "O58": [8.51, 7.28, 8.47], "O59": [1.81, 7.33, 3.75], "O60": [1.57, 6.69, 6.22], "O61": [5.64, 11.17, 9.85], "O62": [9.91, 10.68, 4.3], "O63": [0.06, 3.0, 11.02], "O64": [4.72, 4.18, 9.17], "O65": [2.75, 4.99, 2.92], "O66": [5.87, 7.0, 4.3], "O67": [11.7, 5.56, 3.37], "O68": [1.82, 3.33, 1.11], "O69": [5.49, 4.56, 5.28], "O70": [2.43, 0.01, 6.89], "O71": [6.23, 3.59, 11.29], "O72": [4.28, 4.17, 0.85], "Si73": [10.28, 3.91, 7.55], "Si74": [9.55, 11.15, 9.48], "Si75": [2.54, 10.13, 11.44], "Si76": [1.23, 6.99, 0.02], "Si77": [10.85, 9.31, 1.02], "Si78": [2.36, 0.97, 8.18], "Si79": [3.82, 8.29, 0.74], "Si80": [5.73, 7.65, 10.69], "Si81": [1.28, 7.89, 5.18], "Si82": [9.57, 0.42, 5.51], "Si83": [10.37, 9.19, 3.91], "Si84": [8.11, 8.6, 9.3], "Si85": [7.85, 5.89, 7.96], "Si86": [3.59, 8.6, 8.82], "Si87": [5.63, 6.13, 5.65], "Si88": [6.75, 11.07, 8.69], "Si89": [8.7, 7.67, 2.13], "Si90": [5.91, 4.7, 10.13], "Si91": [0.65, 4.19, 10.08], "Si92": [2.87, 6.34, 7.09], "Si93": [5.47, 10.8, 3.89], "Si94": [10.89, 1.11, 7.92], "Si95": [5.82, 7.87, 2.92], "Si96": [3.24, 10.19, 6.12], "Si97": [6.72, 0.65, 6.44], "Si98": [4.03, 0.35, 10.66], "Si99": [0.32, 3.05, 0.6], "Si100": [9.45, 3.27, 4.8], "Si101": [10.43, 5.05, 2.49], "Si102": [5.29, 3.13, 0.09], "Si103": [1.47, 5.98, 2.95], "Si104": [3.26, 3.78, 8.63], "Si105": [3.12, 3.77, 1.92], "Si106": [5.14, 1.8, 2.71], "Si107": [6.44, 3.27, 5.12], "Si108": [11.2, 0.36, 0.21], "Cl109": [11.55, 1.64, 3.48]}}, "gap_in_hse06_ev": 7.48, "gap_in_r2scan_ev": 6.37, "levels": [{"charges": "+1/0", "above_valence_edge_in_hse06_ev": 1.47, "below_conduction_edge_in_hse06_ev": 6.01, "above_valence_edge_in_r2scan_ev": 0.58}, {"charges": "0/−1", "above_valence_edge_in_hse06_ev": 3.39, "below_conduction_edge_in_hse06_ev": 4.09, "above_valence_edge_in_r2scan_ev": 2.49}], "vertical_levels": [{"from_charge": "+1", "to_charge": "0", "above_valence_edge_in_hse06_ev": 5.53, "below_conduction_edge_in_hse06_ev": 1.94}, {"from_charge": "0", "to_charge": "−1", "above_valence_edge_in_hse06_ev": 4.83, "below_conduction_edge_in_hse06_ev": 2.65}, {"from_charge": "−1", "to_charge": "0", "above_valence_edge_in_hse06_ev": 1.64, "below_conduction_edge_in_hse06_ev": 5.84}], "u_by_charge_in_hse06_ev": {"0": 1.92}, "states_in_hse06": [{"charge": "+1", "unpaired_electrons": 0, "carriers": "on or beside the defect", "lowest_of_the_charges_tried_at_fermi_levels": "below 1.47 eV", "formation_energy_in_hse06_ev": -0.22, "formation_energy_in_r2scan_ev": 0.45, "correction_included_in_hse06_ev": 0.55, "bonds_of_the_added_Cl": "O at 1.75 Å", "new_bonds_between_anions": ["O4–Cl109 at 1.75 Å"], "other_minima": [{"uncorrected_energy_over_this_in_hse06_ev": 1.24, "unpaired_electrons": 2}], "unpaired_electrons_tried_in_either_method": [0, 2], "starts": {"HSE06": 2, "r²SCAN": 29}, "largest_force_ev_per_angstrom": 0.036, "relaxed_positions_of_atoms_that_moved_over_0.15_angstrom": {"O4": [9.54, 1.77, 4.41], "O13": [5.98, 2.12, 6.22], "O18": [7.93, 3.56, 5.46], "O26": [10.77, 4.17, 1.31], "O29": [9.5, 4.26, 3.59], "O31": [9.99, 0.29, 11.0], "O39": [10.57, 11.39, 8.15], "O43": [10.8, 10.88, 0.65], "O49": [8.3, 0.74, 6.43], "O68": [1.77, 3.24, 1.28], "Si100": [9.41, 3.46, 4.93], "Cl109": [10.47, 1.61, 2.94]}}, {"charge": "0", "unpaired_electrons": 1, "carriers": "on or beside the defect", "lowest_of_the_charges_tried_at_fermi_levels": "above 1.47 eV and below 3.39 eV", "formation_energy_in_hse06_ev": 1.26, "formation_energy_in_r2scan_ev": 1.03, "bonds_of_the_added_Cl": "none", "atoms_with_most_spin": [{"atom": "Cl109", "spin": 0.9}], "unpaired_electrons_tried_in_either_method": [1], "starts": {"HSE06": 1, "r²SCAN": 29}, "largest_force_ev_per_angstrom": 0.009, "relaxed_positions_of_atoms_that_moved_over_0.15_angstrom": {"Cl109": [13.2, 1.88, 4.0]}}, {"charge": "−1", "unpaired_electrons": 0, "lowest_of_the_charges_tried_at_fermi_levels": "above 3.39 eV", "formation_energy_in_hse06_ev": 4.65, "formation_energy_in_r2scan_ev": 3.51, "correction_included_in_hse06_ev": 0.29, "bonds_of_the_added_Cl": "Si at 2.26 Å", "unpaired_electrons_tried_in_either_method": [0], "starts": {"HSE06": 1, "r²SCAN": 19}, "largest_force_ev_per_angstrom": 0.014, "relaxed_positions_of_atoms_that_moved_over_0.15_angstrom": {"O1": [11.22, 1.99, 0.74], "O4": [9.37, 1.59, 4.61], "O8": [4.99, 8.24, 9.34], "O9": [9.39, 8.26, 0.97], "O13": [6.47, 2.23, 6.3], "O16": [9.17, 6.0, 2.37], "O18": [8.04, 3.83, 4.98], "O23": [1.0, 10.77, 11.48], "O26": [10.82, 4.55, 1.02], "O29": [10.01, 3.69, 3.31], "O31": [9.88, 0.16, 11.34], "O43": [10.53, 10.68, 0.7], "O44": [11.26, 9.01, 2.54], "O49": [8.37, 0.31, 6.62], "Si74": [9.62, 11.15, 9.64], "Si77": [10.77, 9.15, 0.99], "Si89": [8.65, 7.52, 2.21], "Si99": [0.19, 3.14, 0.53], "Si108": [11.17, 0.34, 0.58], "Cl109": [12.23, 0.31, 2.57]}}], "notes_on_the_results": {"warnings": ["HSE06 often shares a hole between two O in silica, as at five of our six sites of Al there, where spin resonance finds it on one."]}}